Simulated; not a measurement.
{"formula": "Ta5Ge3", "space_group": "I4/mcm", "property": "pair of antisites", "of": {"defect": "Ge and Ta on each other's sites", "charge": 0}, "method": {"name": "r²SCAN supercell, relaxed in a fixed cell", "program": "dft", "known_error": "It wasn't checked against measurement; in seven tests a larger cell changed it by up to 0.34 eV, and may change it by more where the two atoms aren't neighbours or leave their sites."}, "notes": ["Two nearby atoms of unlike elements, from among Ge and Ta, were exchanged in a supercell of 64 atoms that repeats every 9.4 Å, and all atoms were relaxed in the fixed cell.", "An element's sites are numbered in the order in which the structure lists them.", "The values leave out spin–orbit coupling."], "values": {"energy_to_exchange_two_nearby_atoms_eV": 3.63}, "structure": {"cell": {"a": 6.627, "c": 12.023}, "sites": [["Ta", "4c", 0, 0, 0], ["Ta", "16l", 0.1608, 0.6608, 0.1539], ["Ge", "4a", 0, 0, 0.25], ["Ge", "8h", 0.364, 0.864, 0]], "relaxed_in": "r²SCAN", "starting_structure": "a calculated one from the Materials Project"}, "ground_state": {"method": "r²SCAN", "program": "dft", "energy_above_hull_meV_per_atom": 0, "magnetic_order": "none"}, "notes_on_the_results": {"notes": ["The cheapest pair is Ge2–Ta2 (2.66 Å), whose exchange takes 3.63 eV.", "The mean distance to the atoms that were nearest to each site goes from 2.65 to 2.85 Å with Ta on Ge2's site (7 Ta and 2 Ge, which end at 2.61 to 3.33 Å) and from 2.73 to 2.77 Å with Ge on Ta2's site (2 Ta and 4 Ge, which end at 2.61 to 2.84 Å). The distances that shorten by 0.4 Å or more, to under 3.6 Å, are 2 Ge–Ta from 3.14 to 2.66 Å, 1 Ta–Ta from 4.17 to 3.28 Å and 2 Ge–Ta from 3.96 to 3.31 Å. Besides, 1 Ge and 1 Ta move by 0.7 to 0.8 Å.", "A learned potential (PET-OMat) gave DFT its first guesses, and found no other low minimum by pushing the atoms around this pair, leaving aside any in which it goes back. Also relaxed: Ge1–Ta2 (2.74 Å), 0.25 eV higher; Ge2–Ta2 (2.71 Å), 0.53 eV higher. That comparison is only on the relaxation's coarser k-points. Further pairs were relaxed only with that potential, which puts Ge1–Ta1 (3.01 Å) and Ge2–Ta1 (2.58 Å) higher, though it can misrank them."]}, "run_times": {"this_property": ["The learned potential PET-OMat, relaxations of a supercell with an antisite pair (64 atoms, 5 defect positions): 29 s on 16 vCPUs (AMD EPYC).", "r²SCAN relaxation in a fixed cell, 4 runs (64 atoms, 3×3×3 k-mesh): from 1.8 min (5 steps) to 4.7 min (9 steps) on 16 vCPUs (AMD EPYC), summing to 13 min.", "r²SCAN single point, 8 runs: from 13 s (16 atoms, 600 k-points) to 4.9 min (64 atoms, 150 k-points) on 16 vCPUs (AMD EPYC), summing to 24 min.", "r²SCAN single point (16 atoms, 108 k-points): 20 s on 4 vCPUs (AMD EPYC).", "Together these used 9.9 vCPU-hours.", "Its runs, timed or not, include those on the perfect crystal."]}}